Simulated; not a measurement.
{"formula": "Mg4PdAg3", "space_group": "P4/mmm", "property": "optical response and colour of a metal", "method": {"name": "r²SCAN", "program": "dft", "known_error": "In our tests on 21 metals, its reflectance near 633 nm missed the measured one by 4 percentage points in the median, but by 19 to 28 in copper, TiN and AuAl₂, and in an earlier test by 38 in VN."}, "notes": ["The spectrum is that of independent particles, without local fields or spin–orbit coupling. The free electrons' damping isn't calculated, but taken as 0.1 eV. The transitions between bands are smeared by 0.1 eV, and their lifetimes, which would smooth peaks and dips, are left out.", "A reflectance is a flat surface's at normal incidence, and the colour is that of its mirror reflection in daylight. They and ε are means over polarisations. The film is free-standing and has that mean ε, and the sunlight is AM1.5G. The sphere is far smaller than the wavelength, and a value for a range is a mean over photon energy. The dip is the lowest clear local minimum from 390 to 750 nm, and its place is only rough.", "r²SCAN puts the filled d bands of Ag too high, so any transitions from them begin too low, in a true metal by some tenths of an eV.", "The lowest plasmon is taken as the first energy at which ε₁ rises through zero with an ε₂ under 2, or under 5 if that zero is sharp. The strongest peak of energy loss can lie far higher."], "structure": {"cell": {"a": 3.255, "c": 13.183}, "sites": [["Mg", "2g", 0, 0, 0.114], ["Mg", "2g", 0, 0, 0.3713], ["Pd", "1c", 0.5, 0.5, 0], ["Ag", "1d", 0.5, 0.5, 0.5], ["Ag", "2h", 0.5, 0.5, 0.2424]], "relaxed_in": "r²SCAN", "starting_structure": "a calculated one from the Alexandria database"}, "values": {"unscreened_plasma_energy_of_free_electrons_eV": 7.75, "least_unscreened_plasma_energy_over_polarisations_eV": 6.98, "polarisation_of_plasmon_and_onset": "across c", "lowest_plasmon_eV": 7.81, "interband_onset_eV": null, "reflectance_percent": {"450 nm": 73, "550 nm": 69, "633 nm": 72, "650 nm": 73}, "permittivity_at_633_nm": {"ε1": -13, "ε2": 11}, "dip_in_reflectance": {"wavelength_nm": 560, "reflectance_percent": 68}, "interband_ε2": {"0.5 eV": 74, "0.75 eV": 28, "1 eV": 11, "1.25 eV": 5.8, "1.5 eV": 5.2, "2 eV": 10, "3 eV": 4.8, "5 eV": 2.9}, "plasmonic_quality_−ε1/ε2_at_633_nm": 1.1, "colour_CIELAB": {"L*": 87, "a*": 1, "b*": -2, "C*": 3}, "sunlight_absorbed_by_an_opaque_piece_percent": 17, "daylight_through_a_10_nm_film_percent": 31, "width_of_hyperbolic_range_eV": 0.0, "absorption_of_a_small_sphere_in_water_um2_per_um3": {"400 to 700 nm": 18, "700 to 1350 nm": 1.9}, "mean_interband_ε2_from_800_to_2500_nm": 20}, "ground_state": {"method": "r²SCAN", "program": "dft", "energy_above_hull_meV_per_atom": 1, "magnetic_order": "none"}, "notes_on_the_results": {"notes": ["The free electrons' plasma energy is 7.75 eV (8.1 across c and 7.0 along c). The plasmon is given for light polarised across c, where the crystal conducts best. With the transitions between bands, the lowest plasmon lies at 7.81 eV, where that polarisation's ε₁ rises through zero and ε₂, with the free electrons' part, is 1.5. By axis, the lowest plasmons are: 7.81 eV across c and 7.84 eV along c.", "Up to 8 eV, the mean ε₂ of the transitions between bands has a local peak of 12 at 2.2 eV. For light polarised across c, the ε₂ of the transitions between bands is already over 1 at 0.3 eV, the lowest energy that is looked at, so no onset is given. A clear window, in which it stays under 1 just above the plasmon, is looked for only where the plasmon lies under 5 eV.", "The absorption of a small sphere of it in water has no strong, clear peak between 0.5 and 5 eV, but rises to 148 μm² per μm³ by 5 eV. The sphere's plasmon needs ε₁ near −3.5 and a small ε₂."]}, "run_times": {"this_property": ["r²SCAN single point with independent-particle optics (8 atoms, 484 k-points, 242-point k-mesh for the optics, 107 bands, k·p interpolation between the k-points): 79 s on 4 vCPUs (AMD EPYC)."]}}